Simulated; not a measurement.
{"material": "amorphous Zr₇₀Y₂₁Hf₉ oxynitride with 8% N", "nominal_atomic_percent": {"Hf": 3.19, "N": 5.17, "O": 59.4, "Y": 7.44, "Zr": 24.8}, "how_its_cells_were_made": "The learned potential PET-MAD-S 1.6 cooled 6 melts of about 100 atoms (starting temperature 3400 to 4300 K) at 74 to 260 K/ps, with its pressure corrected to DFT's, to 45% of their starting temperature, and then to 300 K in a few ps. VASP, in r²SCAN+rVV10 without spin, then relaxed each glass's atoms and volume at 0 K. Springs kept the hot anions from pairing. So fast a quench leaves more disorder than a real glass has, and the composition may really crystallise or unmix.", "cell": "Number 1 of 6. One cell's values scatter about the glass's.", "atoms_in_the_cell": {"Hf": 3, "N": 5, "O": 59, "Y": 7, "Zr": 25}, "structure": {"method": "A learned potential's quench, last relaxed in r²SCAN+rVV10 by our DFT code.", "cubic_cell_side_angstrom": 10.872, "positions_angstrom": {"Hf": [[6.66, 1.14, 3.25], [9.74, 7.13, 9.3], [3.39, 1.89, 9.28]], "N": [[6.61, 7.83, 6.19], [5.62, 8.04, 8.83], [1.21, 7.48, 2.96], [5.32, 2.31, 4.51], [10.63, 2.37, 7.22]], "O": [[7.71, 4.81, 4.92], [9.77, 2.79, 9.77], [6.65, 2.82, 10.11], [3.92, 10.74, 5.54], [2.69, 0.17, 8.06], [5.0, 5.25, 5.51], [7.11, 7.09, 3.39], [8.12, 2.24, 4.06], [3.75, 5.68, 7.83], [2.18, 2.74, 7.86], [8.51, 8.45, 1.74], [4.14, 2.98, 10.87], [5.84, 10.27, 7.2], [6.25, 7.08, 0.98], [6.34, 2.36, 1.67], [4.76, 0.44, 2.41], [9.75, 6.1, 5.92], [1.65, 3.1, 10.26], [9.97, 6.27, 0.38], [8.89, 7.8, 7.53], [7.29, 4.62, 2.34], [2.18, 0.52, 10.56], [2.29, 5.26, 4.41], [4.76, 0.36, 9.74], [7.34, 10.81, 1.53], [9.54, 5.9, 3.12], [4.59, 4.86, 2.47], [0.25, 10.68, 7.91], [2.87, 8.43, 9.27], [1.83, 9.09, 0.76], [8.27, 8.41, 9.89], [2.45, 10.15, 3.2], [9.73, 5.13, 8.53], [3.8, 8.2, 6.75], [8.58, 10.52, 7.19], [10.35, 0.18, 10.2], [4.7, 5.4, 10.41], [10.64, 8.52, 10.66], [3.09, 6.8, 0.96], [10.44, 10.57, 1.96], [4.68, 9.26, 0.78], [4.45, 7.97, 3.66], [7.6, 5.16, 10.76], [10.59, 4.03, 4.58], [0.47, 8.03, 8.38], [2.29, 2.31, 5.1], [10.41, 3.01, 2.08], [1.54, 5.74, 9.74], [0.58, 10.65, 5.18], [2.23, 1.66, 2.26], [6.44, 10.2, 4.22], [1.3, 5.11, 7.08], [1.72, 4.97, 1.76], [7.93, 2.48, 7.63], [4.65, 2.49, 7.73], [7.08, 5.15, 7.84], [7.75, 0.17, 9.8], [1.27, 7.6, 5.91], [9.84, 8.36, 4.51]], "Y": [[0.4, 1.67, 0.65], [10.43, 9.07, 6.54], [3.26, 4.03, 6.39], [1.4, 3.41, 3.29], [6.29, 8.87, 2.32], [9.21, 4.05, 6.36], [6.15, 1.52, 6.65]], "Zr": [[8.98, 9.87, 0.43], [7.38, 9.03, 8.05], [5.61, 6.39, 7.36], [0.38, 6.28, 4.63], [2.14, 6.94, 7.66], [1.29, 1.14, 6.66], [5.09, 9.02, 5.3], [8.22, 6.46, 1.55], [6.28, 1.01, 0.04], [0.97, 7.14, 0.97], [8.18, 7.03, 5.01], [4.76, 7.47, 10.62], [8.05, 3.98, 9.23], [1.16, 9.73, 9.67], [4.18, 9.65, 8.22], [2.83, 4.7, 0.11], [9.43, 1.06, 8.4], [0.48, 9.56, 3.42], [9.05, 3.85, 3.21], [5.93, 4.2, 0.72], [0.58, 3.87, 8.66], [3.14, 10.52, 1.32], [3.53, 1.03, 4.02], [3.24, 6.46, 3.02], [5.91, 4.3, 4.04]]}}, "density": {"method": "The volume that VASP's r²SCAN+rVV10 gave after the learned potential's quench.", "known_error": "It was 4% from the measured density (root mean square) in 45 oxide glasses and dense films.", "g_per_cm3": 5.75}, "thermal_conductivity": {"method": "Calculated by the harmonic theory of Allen and Feldman, in r²SCAN+rVV10 without spin, by our plane-wave PAW DFT code. That relaxed the cell's atoms again at its volume, to 0.003 eV/Å, and found its force constants by perturbation theory, at 500 eV and Γ. They were interpolated to 4×4×4 wavevectors, with the long-ranged forces of the Born charges. A mode's diffusivity sums its couplings to the others by the heat flux, and we gave that sum's delta function a Gaussian's standard deviation of 1.1 meV, which is four spacings of the lower half of the modes. The modes have Bose–Einstein statistics, and the structure is frozen at every temperature. Anharmonicity, the long free paths of sound waves, any electrons' heat and a film's interfaces are left out.", "known_error": "It usually reads low, and it failed its check on films. For about 55 bulk oxide glasses at room temperature, it gave a median 0.8 of the measured value, and 0.65 to 1.1 for eight in ten. About a quarter of those were measured as diffusivities, which we multiplied by our own heat capacities. For 19 oxide and nitride films the median was 0.8 too, but that range was 0.5 to 1.6, and it predicted the changes between one laboratory's films no better than assuming none. In–Zn and In–Ga–Zn oxides read 0.45 to 0.75, and no oxide of Hf or Zr could be checked. Other temperatures are nearly unchecked, and the cold values can be much lower still, as Si₃N₄'s was at 100 K.", "at_300_k_w_per_m_k": 1.01, "along_x_y_and_z_at_300_k_w_per_m_k": [1.04, 1.01, 0.967], "by_temperature_w_per_m_k": {"100 K": 0.494, "150 K": 0.697, "200 K": 0.84, "250 K": 0.939, "300 K": 1.01, "400 K": 1.09, "500 K": 1.13, "600 K": 1.16}}, "dielectric_response": {"method": "Perturbation theory in r²SCAN+rVV10 by our DFT code, on a shifted 2×2×2 mesh, with the ions' part from the harmonic modes at Γ. One soft mode can dominate that part in a cell.", "known_error": "These weren't themselves checked against measurements. In 356 oxide cells both constants were a median 2% above those of a method in VASP, whose static constant erred by about 25% against measured oxides. That one was 1.6 to 1.8 times too high for five of nine films with much La or Zr, and only 0.4 to 0.6 of the four highest measured constants, those of Nb₂O₅, SrTa₂O₆, LaLuO₃ and a bismuth borate.", "electronic_dielectric_constant": 4.75, "static_dielectric_constant": 22.4, "mean_born_charges_e": {"Hf": 5.02, "N": -3.27, "O": -2.59, "Y": 3.88, "Zr": 5.07}}, "notes_on_the_results": {"remarks": ["2 of the 6 melts showed Bragg peaks at first, and ended amorphous only when cooled again, faster."]}, "run_times": ["r²SCAN+rVV10 relaxation, perturbation theory with a field and Allen–Feldman sums in our DFT code (99 atoms): 579 s on 16 vCPUs (AMD EPYC)."]}